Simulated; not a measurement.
{"formula": "Cd4ZnTe5", "space_group": "R3m", "property": "point defect", "of": {"defect": "Cd on Zn's site"}, "method": {"name": "HSE06 supercell at one k-point, with the atoms held where r²SCAN+rVV10 left them after a search in PBEsol, and corrected for its size", "program": "VASP 6.6.1, with our DFT code for the band gap and the permittivities, and pydefect 0.10.1 for the correction", "known_error": "This sort of defect wasn't checked systematically, but donors' levels deeper than 0.1 eV were 0.3 eV from measured ones on average, and anion vacancies' 0.5 eV."}, "notes": ["Charges from +2 to −2 were calculated, in a supercell of 70 atoms whose images lie 12.0 Å apart. There, at one mean-value k-point, away from Γ, VASP relaxed 15 defect structures with PBEsol, and then, with r²SCAN+rVV10, the best at each charge that the defect held. A relaxation stops, often at its first step in the second functional, once it is predicted to gain under 4 meV more in the first or 8 meV in the second, and that gain is counted. One that runs out of steps may have up to 50 meV left. The size correction (after Kumagai and Oba) uses a static permittivity of 10.5 to 10.7 by axis.", "An electron that might trap itself beside it wasn't sought. Only the nearest neighbours are listed, so longer bonds may be left out.", "The remaining notes are on the crystal's structure and ground state.", "Without spin–orbit coupling, a narrow gap in r²SCAN+rVV10 of a compound of Sb, Te, Hg or Tl can be too wide as well as too narrow.", "With spin–orbit coupling a gap in r²SCAN+rVV10 is usually too narrow, so it needn't be nearer the real one than the gap without."], "structure": {"cell": {"a": 4.543, "c": 55.94}, "sites": [["Cd", "3a", 0, 0, 0], ["Cd", "3a", 0, 0, 0.1969], ["Cd", "3a", 0, 0, 0.4015], ["Cd", "3a", 0, 0, 0.5985], ["Zn", "3a", 0, 0, 0.7997], ["Te", "3a", 0, 0, 0.1465], ["Te", "3a", 0, 0, 0.3512], ["Te", "3a", 0, 0, 0.5482], ["Te", "3a", 0, 0, 0.7526], ["Te", "3a", 0, 0, 0.9497]], "relaxed_in": "r²SCAN+rVV10", "starting_structure": "a calculated one from the Alexandria database"}, "values": {"host_band_gap_eV": 1.57, "stable_charges": [0], "transition_levels": []}, "ground_state": {"method": "r²SCAN+rVV10", "program": "our DFT code", "energy_above_hull_meV_per_atom": 14, "magnetic_order": "none"}, "notes_on_the_results": {"notes": ["VASP then ran HSE06 on one of the defect's structures and on the perfect cell, with the atoms held. Those are the states that were stable in r²SCAN or might become so, and the hybrid hasn't tested any other charge. The valence-band top is the perfect cell's highest level, moved by r²SCAN's step from its k-point to the true top, and the gap of 1.6 eV is HSE06's by our DFT code. These values leave out spin–orbit coupling, which narrows the ground state's gap by 0.26 eV.", "The defect is neutral at every Fermi level, with no level found in the gap. No positive state was found to be stable in the gap. No negative state was found to be stable in the gap.", "Counting from the valence-band top, the study from r²SCAN+rVV10's energies, in the same gap, has no level in the gap.", "At a charge of 0, it has 4 Te at 2.80 to 2.87 Å, where Zn had 4 Te at 2.64 to 2.73 Å."]}, "run_times": {"this_property": ["Our DFT code, r²SCAN single point, 2 runs (10 atoms): 5 s (25 k-points) and 25 s (128 k-points) on 4 vCPUs.", "Our DFT code, r²SCAN single point with band energies (10 atoms, 25 k-points, bands at 35 k-points): 5 s on 16 vCPUs (AMD EPYC).", "Our DFT code, r²SCAN single point with band energies, 2 runs (10 atoms): 9 s (64 k-points, bands at 4 k-points) and 12 s (25 k-points, bands at 7 k-points) on 4 vCPUs (Intel Xeon 6975P-C).", "Our DFT code, HSE06 single point with band energies (10 atoms, 49 k-points, bands at 1 k-point): 85 s on 16 vCPUs (AMD EPYC).", "Our DFT code, r²SCAN DFPT Γ-point phonons, permittivity and Born charges with their ground state (10 atoms, 100 k-points, 200-point k-mesh for the density and further k-points of its own for the field's response): 9 s on one H100 GPU.", "pydefect, finite-size charge corrections, 12 runs: 3 s each on 4 vCPUs (AMD EPYC), summing to 36 s.", "Its runs, timed or not, include those on the perfect crystal, and the semilocal search for the defect's structures."]}}